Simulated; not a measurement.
{"formula": "Zn(BF4)2", "space_group": "C2/c", "property": "spin–orbit splittings at the band edges", "method": {"name": "r²SCAN with spin–orbit coupling", "program": "dft", "known_error": "In our tests on 11 semiconductors with no atom heavier than tellurium, r²SCAN's split-off energies were typically 5% under the measured ones (in Carrier and Wei, arXiv:cond-mat/0403409), while its gaps are usually too narrow, and its spin splittings have had only one test against measurement (Sakano et al., arXiv:1205.3005)."}, "notes": ["The bands, and so the gap, were made self-consistent with spin–orbit coupling, with no atom moved.", "The crystal has an inversion, which with time reversal keeps every level twofold, so no band's spins are split.", "The remaining notes are on the crystal's structure and ground state.", "The gap of a halide in r²SCAN+rVV10 is typically 25 to 35% too narrow, by our tests."], "caution": "The crystal's structure or ground state is in some doubt; see the notes after the results.", "structure": {"cell": {"a": 12.189, "b": 6.234, "c": 8.811, "beta": 131.39}, "sites": [["Zn", "4e", 0, -0.0259, 0.25], ["B", "8f", 0.0929, 0.258, 0.537], ["F", "8f", 0.0534, 0.2255, 0.1468], ["F", "8f", 0.096, 0.2344, 0.7019], ["F", "8f", 0.1675, 0.0789, 0.5389], ["F", "8f", 0.1484, 0.4477, 0.5459]], "relaxed_in": "r²SCAN+rVV10", "starting_structure": "a calculated one from the Alexandria database"}, "values": {"r²SCAN_gap_without_the_coupling_eV": 7.19, "r²SCAN_gap_with_the_coupling_eV": 7.18, "valence_top_at": "Γ", "conduction_bottom_at": "Γ", "valence_spin_splitting_meV": 0, "valence_spin_splitting_coefficient_α_eV_Å": 0, "conduction_spin_splitting_meV": 0, "conduction_spin_splitting_coefficient_α_eV_Å": 0}, "ground_state": {"method": "r²SCAN+rVV10", "program": "dft", "energy_above_hull_meV_per_atom": 40, "magnetic_order": "none"}, "notes_on_the_results": {"notes": ["Without the coupling, neither edge is a threefold level that lies clear of the other bands, so no split-off energy is given.", "The remaining notes are on the crystal's structure and ground state.", "The crystal lies 40 meV per atom above another structure of this formula, one from our own calculations in space group P-3."]}, "run_times": {"this_property": ["r²SCAN single point (22 atoms, 45 k-points): 12 s on 4 vCPUs (AMD EPYC).", "r²SCAN single point (22 atoms, 144 k-points): 10 s on 16 vCPUs (AMD EPYC).", "r²SCAN single point with band energies (22 atoms, 45 k-points, bands at 106 k-points): 10 s on 16 vCPUs (Intel Xeon).", "r²SCAN single point with band energies (22 atoms, 45 k-points, bands at 5 k-points): 10 s on 4 vCPUs (AMD EPYC).", "r²SCAN+SOC single point with band energies (22 atoms, 45 k-points, with a search for the band edges over many further k-points): 22 s on 16 vCPUs (AMD EPYC).", "Together these used 13 vCPU-minutes."]}}